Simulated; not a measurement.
{"formula": "CrP4O11", "space_group": "P-1", "property": "magnetic ground state among collinear orders", "method": {"name": "r²SCAN+U (U = 1 eV on Cr)", "program": "dft", "known_error": "On oxides and halides with a U in our tests, it told rightly whether a magnet has a net moment or is an antiferromagnet in 158 of 184, missed measured ordered moments by 0.3 μB on average, and gave an order to 10 of 11 that really have none. Its competing phases and elements may have used any of our builds. Put on one zero, their energies agreed within 0.13 meV per atom in nine of ten, but about one magnetic run in fifty ended in another state."}, "notes": ["The moments are spins alone, and a site's is that within a sphere whose radius is about 0.4 of its atom's shortest bond.", "A label such as Cr1 counts that element's sites, in the structure's order.", "In our tests on oxides, the gap in r²SCAN with a U missed measured ones by 0.5 eV on average, and was about as often too wide as too narrow."], "caution": "Some of these results are doubtful; see the notes after them.", "values": {"magnetic_order": "ferromagnetic", "kind_of_order_is_decided_in_this_method": false, "net_moment_μB_per_formula_unit": 4.0, "magnetisation_T": 0.22, "site_moments_μB": {"Cr1": 3.17, "Cr2": 3.14}, "list_of_orders": [{"order": "spins opposed in none of the Cr1–Cr2 pairs at 5.77 Å, none at 5.81 Å, none at 5.96 Å and all of the Cr2–Cr2 pairs at 6.49 Å", "energy_meV_per_magnetic_atom": -0.1}, {"order": "parallel spins", "energy_meV_per_magnetic_atom": 0}, {"order": "spins opposed in half of the Cr1–Cr2 pairs at 5.77 Å, none at 5.81 Å, none at 5.96 Å and none of the Cr2–Cr2 pairs at 6.49 Å", "energy_meV_per_magnetic_atom": 0.1}, {"order": "spins opposed in all of the Cr1–Cr2 pairs at 5.77 Å, none at 5.81 Å, none at 5.96 Å and all of the Cr2–Cr2 pairs at 6.49 Å", "energy_meV_per_magnetic_atom": 0.3}]}, "structure": {"cell": {"a": 9.39, "b": 9.468, "c": 10.768, "alpha": 69.35, "beta": 70.69, "gamma": 89.19}, "sites": [["Cr", "2i", 0.2291, 0.2698, 0.499], ["Cr", "2i", 0.2562, 0.7716, 0.9865], ["P", "2i", 0.092, 0.4419, 0.2461], ["P", "2i", 0.1012, 0.9018, 0.2426], ["P", "2i", 0.0983, 0.2272, 0.097], ["P", "2i", 0.2325, 0.5814, 0.6193], ["P", "2i", 0.2598, 0.9105, 0.4399], ["P", "2i", 0.4144, 0.1002, 0.7176], ["P", "2i", 0.4185, 0.2375, 0.9297], ["P", "2i", 0.4411, 0.5757, 0.7771], ["O", "2i", 0.0375, 0.7523, 0.9401], ["O", "2i", 0.051, 0.1851, 0.6867], ["O", "2i", 0.0938, 0.0792, 0.2249], ["O", "2i", 0.0815, 0.3385, 0.3896], ["O", "2i", 0.0811, 0.5392, 0.7526], ["O", "2i", 0.1528, 0.3557, 0.1362], ["O", "2i", 0.1832, 0.592, 0.1762], ["O", "2i", 0.1947, 0.8501, 0.3497], ["O", "2i", 0.1834, 0.0256, 0.4886], ["O", "2i", 0.1995, 0.904, 0.1025], ["O", "2i", 0.2354, 0.5221, 0.511], ["O", "2i", 0.2397, 0.2316, 0.9635], ["O", "2i", 0.2611, 0.7613, 0.5674], ["O", "2i", 0.3018, 0.9674, 0.8129], ["O", "2i", 0.3284, 0.6311, 0.8765], ["O", "2i", 0.3577, 0.526, 0.686], ["O", "2i", 0.381, 0.2221, 0.6032], ["O", "2i", 0.4113, 0.3335, 0.3157], ["O", "2i", 0.4317, 0.9644, 0.3503], ["O", "2i", 0.478, 0.4108, 0.863], ["O", "2i", 0.4745, 0.1822, 0.8031], ["O", "2i", 0.4664, 0.1585, 0.0494]], "relaxed_in": "r²SCAN+U (U = 1 eV on Cr)", "starting_structure": "a calculated one from the Materials Project"}, "ground_state": {"method": "r²SCAN+U", "program": "dft", "energy_above_hull_meV_per_atom": 67}, "notes_on_the_results": {"notes": ["By their coarse meshes of k-points, the list's energies can be several meV off.", "The lowest orders that were compared lie within 1 meV per magnetic atom of each other, so in this method the crystal would order only below about 10 K, if at all, unless other pairs of spins couple more strongly.", "The magnetic order is undecided, since the lowest states are too close to rank with confidence. One of them has opposed spins and no net moment, and the values are for another.", "No state is clearly lower than this one, of those found from 34 collinear starts. The list's distances and energies, per Cr, are from rougher runs with fewer k-points, on the structure relaxed from parallel spins. With the full k-points, and relaxed only where that promised a gain, the best other state lies 0.1 meV per Cr lower. That is so slight that parallel spins are shown by convention. In the rougher runs, an opposed order at +0.7 meV per Cr has a gap in r²SCAN+U that is 0.09 eV wider than parallel spins'. The list leaves out further states, from +0.1 up.", "The electrons with a U may settle in several states, and this is the lowest that a search found in this cell."]}}